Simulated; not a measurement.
{"formula": "LuSi", "space_group": "Cmcm", "property": "relaxed structure and ground state", "method": {"name": "PBEsol", "program": "VASP 6.6.1", "in_general": "The crystal is relaxed with density functional theory in VASP, a plane-wave PAW code, using PBEsol, a GGA functional, with spin. DFT starts from a learned potential's guess (PET-MAD or PET-OMat) where that lies near the starting structure, and from the starting structure too where the guess goes far. A few collinear magnetic orders are tried wherever a moment survives, and the relaxation keeps the starting symmetry unless such an order lowers it. All this is at 0 K, for perfectly ordered crystals, without zero-point energy, spin–orbit coupling, a Hubbard U or long-range dispersion forces. VASP gives the energies, forces and stresses, and our own optimiser moves the atoms and the cell, with the stress corrected for the finite cutoff."}, "structure": {"cell": {"a": 4.103, "b": 10.174, "c": 3.726}, "sites": [["Lu", "4c", 0, 0.1405, 0.25], ["Si", "4c", 0, 0.421, 0.25]], "relaxed_in": "PBEsol", "starting_structure": "a calculated one from the Materials Project", "before_relaxation": {"space_group": "Cmcm", "cell": {"a": 4.155, "b": 10.261, "c": 3.744}, "sites": [["Lu", "4c", 0, 0.1407, 0.25], ["Si", "4c", 0, 0.4216, 0.25]]}}, "values": {"volume_Å3_per_atom": 19.44, "density_g_per_cm3": 8.67, "formation_energy_eV_per_atom": -0.865, "band_gap_eV": 0.0, "magnetic_order": "none"}, "notes_on_the_results": {"notes": ["Relaxed LuSi: space group Cmcm, 4 atoms in the primitive cell, 19.44 Å³ per atom, 8.67 g/cm³", "Neighbours: Lu has 7 Si (4 at 2.84, 1 at 2.85 and 2 at 3.03 Å) and 6 Lu (2 at 3.41 and 4 at 3.56 Å). Si has 2 Si at 2.46 Å (98° apart) and 7 Lu (4 at 2.84, 1 at 2.85 and 2 at 3.03 Å).", "Formation energy: −0.865 eV per atom, from hcp Lu (space group P6_3/mmc) and Si (space group Fd-3m).", "Magnetism: no moments. No lower state came from starting with parallel spins.", "Band gap (PBEsol): none, so it is a metal. The density of states at the Fermi level, averaged over about 0.1 eV, is 0.46 per eV per atom."]}, "run_times": {"this_calculation": ["VASP, PBEsol single point, 3 runs (4 atoms, light settings): from 15 s (336 k-points) to 40 s (336 k-points, spin-polarised) on 16 vCPUs, summing to 74 s.", "The learned potential PET-OMat, finite-difference Hessian to precondition DFT's relaxation, 2 runs (4 atoms): 10 to 12 s each on 4 vCPUs (AMD EPYC).", "VASP, PBEsol relaxation, 2 runs (4 atoms, 4 steps): 84 s (240 k-points) and 2.1 min (1,408 k-points) on 16 vCPUs (AMD EPYC).", "VASP, PBEsol single point with band energies (4 atoms, 576 k-points, bands at 250 k-points): 52 s on 16 vCPUs (AMD EPYC).", "Together these used 91 vCPU-minutes."]}}